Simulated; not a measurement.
{"formula": "KNOF2", "space_group": "Pnma", "property": "vacancy", "of": {"defect": "N vacancy", "charge": 0}, "method": {"name": "r²SCAN supercell, relaxed in a fixed cell", "program": "dft", "known_error": "In 25 pure metals the vacancy's energy was 0.3 eV from the measured one on average and up to 1.1 eV off, and five vacancies other than O's in compounds with a gap were 0.2 to 1.1 eV too low; no alloy or metallic compound was checked, and of magnetic compounds only two oxides, whose O vacancies were 0.3 and 0.9 eV too high."}, "notes": ["It is in a supercell of 80 atoms that repeats every 11.8 Å.", "In the compound the chemical potential of N is at most its element's, and wherever it is lower, the vacancy costs less by as much.", "Only the neutral defect was calculated, though in a crystal with a gap a charged one may cost less.", "The remaining notes are on the crystal's structure and ground state.", "The gap in r²SCAN is typically 20 to 30% too narrow, by our tests."], "caution": "The crystal's structure or ground state is in some doubt; see the notes after the results.", "values": {"formation_energy_with_its_atom_put_in_its_element_eV": 3.07, "the_same_with_no_atom_moved_eV": 4.21, "element_as": "N₂ molecules", "change_of_net_moment_muB": 1.0}, "structure": {"cell": {"a": 6.838, "b": 6.279, "c": 7.309}, "sites": [["K", "4c", 0.1152, 0.25, 0.1172], ["N", "4c", 0.0191, 0.25, 0.7117], ["O", "4c", 0.0485, 0.25, 0.5628], ["F", "8d", 0.1739, 0.0186, 0.8156]], "relaxed_in": "r²SCAN", "starting_structure": "a calculated one from the Materials Project"}, "ground_state": {"method": "r²SCAN", "program": "dft", "energy_above_hull_meV_per_atom": 0, "magnetic_order": "none"}, "notes_on_the_results": {"notes": ["Relaxing moves the nearest atom, O, by 0.26 Å inwards. That counts only the distance from the site, and the whole move is up to 1.60 Å. The distances that shorten by 0.4 Å or more, to under 3.6 Å, are 1 K–O from 4.08 to 2.69 Å, 2 F–O from 2.50 to 1.67 Å, 1 N–O from 3.62 to 2.79 Å and 1 O–O from 4.38 to 3.26 Å.", "The crystal's gap in r²SCAN is 3.77 eV, and the vacancy leaves 1.0 electrons in it, about 0.7 eV above the valence band, and 1.0 empty states in it, about 2.9 eV above the valence band. Further filled levels lie up to about 0.3 eV above the valence band.", "A learned potential (PET-OMat) gave DFT its first guess. It also pushed the atoms around this vacancy to look for other minima, and the lowest that it reached in that way led DFT to the same energy as another starting structure. From the undistorted crystal, DFT reached the same energy.", "The remaining notes are on the crystal's structure and ground state.", "The crystal's relaxation moved far from the starting structure."]}, "run_times": {"this_property": ["The learned potential PET-OMat, relaxations of a supercell with a vacancy (79 atoms, 1 defect position): 2.5 min on 16 vCPUs (AMD EPYC).", "r²SCAN relaxation in a fixed cell, 7 runs (4 k-points): from 20 s to 58 s (both of those: 79 atoms, spin-polarised, 5 steps) on 16 vCPUs, summing to 4.5 min.", "r²SCAN single point, 5 runs (79 atoms, spin-polarised): from 13 s to 53 s (both of those: 4 k-points) on 16 vCPUs, summing to 2.6 min.", "r²SCAN single point, 2 runs (20 atoms): 12 s (16 k-points) and 43 s (64 k-points) on 4 vCPUs (Intel Xeon).", "Together these used 2.6 vCPU-hours.", "Its runs, timed or not, include those on the perfect crystal, but not any shared ones behind its element's energy."]}}